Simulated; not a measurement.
{"subject": "A step of wet etching: the Si–O bond of Si(OH)₃–OGe(OH)₃, attacked in water by two HF, with 3 further water molecules", "context": "The cluster is a free molecule that stands for one site of SiGe's oxide, with no lattice to hold it. The etchant is met in concentrated HF. Clusters and etchants are crossed systematically, so this needn't be a workable etch, and one step's rate isn't a film's etch rate.", "cluster_smiles": "[OH][Ge]([OH])([OH])[O:2][Si:1](O)(O)O", "etchant_smiles": "[FH:3].F", "numbered_atoms": "1 is the centre, 2 leaves it, and 3 or an atom like it attacks. Protons on N, O, S and halogens are free to move, so the names are of the starting forms.", "total_charge": 0, "method": {"search": "A learned potential (OrbMol-v2), with a correction for the solvent that we fitted to DFT, searched at random for the complexes, intermediates and saddles, with protons passing directly or by way of the other molecules. It kept only paths on which the named etchant breaks the named bond, though a water may bind the centre too, and which leave the cluster's other bonds whole. So an attack by another of the molecules, on another bond or on a capping group may be faster. Most of that search ran on a quicker network that we taught to copy the potential, which then refined the lowest. All structures are closed shells, so no path by way of radicals, or of the solid's own electrons and holes, was searched.", "structures_and_vibrations": "B3LYP-D4 in PySCF, in a C-PCM continuum of water with SMD's radii (but at least 2 Å for metals), then converged the lowest candidates, followed each saddle downhill to both its ends by relaxations in short steps, and gave the vibrations, by differences of its forces. Its basis is def2-SVP on H to F, and def2-TZVP on heavier atoms without the main groups' f functions, with diffuse functions on N, chalcogens and halogens. Every structure, vibration and energy here is from DFT or beyond. ", "energies": "Final energies are single points by PySCF, in the def2-TZVPD basis with density fitting, in SMD's continuum of water at 25 °C, with SMD18's radii for Br and I and at least 2 Å for each metal. Elements past Kr have def2's scalar-relativistic core potentials, and there is no other relativity, no spin–orbit coupling and no counterpoise correction. The second continuum is C-PCM, with 1.2 times the van der Waals radii (1.32 Å for H, and at least 2.4 Å for metals) and no surface tensions. The values in a vacuum are on the same structures. There most ions with two or more negative charges don't bind their last electrons, which only the basis holds in. CCSD(T) is a composite estimate of its basis limit in a vacuum, with ωB97M-V's solvation energy added: Hartree–Fock in quadruple zeta, MP2's correlation extrapolated from triple and quadruple zeta (both by PySCF), and Psi4's DLPNO-CCSD(T) less its local MP2 in triple zeta, with its normal cut-offs, but for a tight one on pairs and looser ones on triples. The bases are jun-cc-pV(n+d)Z for H, B to F and Al to Cl, cc-pwCVnZ for the d block, and aug-cc-pwCVnZ less its highest diffuse shell for the heavier p block, with core potentials from Cu on. The d block's outer cores and the heavier p block's d shells are correlated, and other cores are frozen. On 14 small reactions of ours, the local approximation was 0.014 eV (0.6% of their mean size) from canonical CCSD(T) on average, and at most 0.04 eV (3%), and bound every complex a little too weakly.", "charges_and_bond_orders": "Charges, Wiberg's bond orders (both in intrinsic atomic orbitals) and frontier levels are ωB97M-V's in SMD. Atoms are numbered by their lines in that point's own structure, and angles are in degrees.", "free_energies": "A free energy adds to each method's energy the zero-point and thermal terms of a rigid rotor and harmonic oscillator, with Grimme's free-rotor entropy for soft modes, at 1 mol/L. Each state is the lowest arrangement that was found for it, with no symmetry number or entropy of conformers, so values are for one bond. Changes of conformer and of hydrogen bonds, the moves of protons away from an intermediate's centre or within the reactants' and products' complexes, and a metal's uptake of water are all taken to be fast.", "barriers_and_rates": "The barrier is the largest rise in free energy along the path, from the separate reactants, their complex, or any intermediate that is reached before that rise's top. B3LYP-D4, with estimated thermal terms, judges which minima off the path are so reached. But where such a minimum seemed deep enough to raise the barrier, and its way in lay within about 30 kJ/mol of that top, ωB97M-V at 25 °C settles it for all methods. Every method's barrier is along the path that is lowest by ωB97M-V, which needn't be its own lowest. Rates are Eyring's, with no tunnelling or recrossing. The continuum is that of pure water at 25 °C at every temperature, which is a rough stand-in for a hot or concentrated bath, and its own entropy is counted in the energy. Bringing molecules together costs a gas's entropy here, so a barrier from the separate reactants probably grows too fast with temperature, by roughly 15 kJ/mol in 100 K, and these rates give no reliable activation energy."}, "known_errors": "These calculations missed their check against measurements, in every method. On 31 measured rates of molecules in water, ωB97M-V's barriers are 13 kJ/mol (17%) off on average, which is over a hundredfold in rate. It orders 49 of 53 clearly different pairs of molecules' rates rightly, but its differences are about as far off as the measured ones are large. Against 19 etch rates of Si, Ge and their compounds, each taken as one site's barrier, it's 27 kJ/mol (30%) off, and orders only 16 of 21 clear pairs rightly, so it doesn't predict selectivities. Its 22 activation energies are 30 kJ/mol (51%) too low on average. No molecule tested an oxidation, fluoride's attack on Si, or any bond of Si or Ge but Si–O, and nothing tested HfO₂, ZrO₂, a low-k film or any III–V compound but AlN. For Si–O bonds, ωB97M-V's barriers are 13 kJ/mol (19%) too high on average for four methylsiloxanes with H₃O⁺ and OH⁻, but 30 (30%) too low against six etch rates of silica. In our own tests, three new searches in place of the one, with an earlier and less thorough way of following them up, moved 102 barriers by 4 kJ/mol (6%) on average, 13 of them by over 10, and by at most 26. Converging and vibrating the structures again in a triple-zeta basis on every atom moved 21 smaller cases' barriers by 1.2 kJ/mol (1.4%) on average, and by at most 4. The forces leave out the grid's response. Adding it, on a finer grid, moved 34 structures' free energies by 0.3 kJ/mol on average (0.4% of a typical barrier), and by at most 3.", "separate_reactants": {"about": "The zero of every level is the cluster alone at 1 mol/L, and the etchant together with its waters at 1 mol/L, each in the continuum. That leaves out the coming together of HF and HF from a dilute bath, whose free energy is +4 kJ/mol by ωB97M-V at 1 mol/L, from three waters round each.", "cluster": {"centre": "Si2", "centre's_charge": 1.96, "centre's_neighbours": [{"atoms": "Si2–O5", "group": "O(Ge), which leaves", "length_ang": 1.628, "bond_order": 0.73, "charge": -0.99, "hydrogen_bonds_accepted": 0}, {"atoms": "Si2–O1", "group": "OH", "length_ang": 1.63, "bond_order": 0.76, "charge": -0.91, "hydrogen_bonds_accepted": 0, "angle_from_the_leaving_atom": 112}, {"atoms": "Si2–O3", "group": "OH", "length_ang": 1.63, "bond_order": 0.76, "charge": -0.91, "hydrogen_bonds_accepted": 0, "angle_from_the_leaving_atom": 112}, {"atoms": "Si2–O4", "group": "OH", "length_ang": 1.644, "bond_order": 0.72, "charge": -0.9, "hydrogen_bonds_accepted": 1, "angle_from_the_leaving_atom": 104}], "highest_filled_eV": -11.468, "lowest_empty_eV": 0.37}, "etchant_with_its_waters": {"molecules": "2 HF + 3 H₂O", "highest_filled_eV": -11.835}}, "mechanism": "associative: the centre takes a new group, and the bond breaks afterwards", "lowest_path_found": [{"point": "the reactants' complex", "molecules": "GeSiH₆O₇ + HF₂⁻ + H₃O⁺ + 2 H₂O", "free_energy_at_25_C_kJ_per_mol": {"ωB97M-V": 23.3, "PBE0-D3(BJ)": 17.4, "r²SCAN-D4": 11.6, "LC-ωPBE-D3(BJ)": 25.3}, "energy_without_thermal_terms_by_ωB97M-V_kJ_per_mol": -57.7, "centre": "Si6", "centre's_charge": 1.94, "centre's_neighbours": [{"atoms": "Si6–O5", "group": "O(Ge), which leaves", "length_ang": 1.635, "bond_order": 0.72, "charge": -0.98, "hydrogen_bonds_accepted": 0}, {"atoms": "Si6–O7", "group": "OH", "length_ang": 1.641, "bond_order": 0.73, "charge": -0.91, "hydrogen_bonds_accepted": 1, "angle_from_the_leaving_atom": 109}, {"atoms": "Si6–O8", "group": "OH", "length_ang": 1.634, "bond_order": 0.76, "charge": -0.91, "hydrogen_bonds_accepted": 0, "angle_from_the_leaving_atom": 110}, {"atoms": "Si6–O9", "group": "OH", "length_ang": 1.626, "bond_order": 0.77, "charge": -0.93, "hydrogen_bonds_accepted": 0, "angle_from_the_leaving_atom": 112}]}, {"point": "saddle 1", "what": "Between the two ends of its descents, Si6–F10 forms.", "unstable_mode_per_cm": "166i", "that_mode_mostly_changes": ["Si6–F10"], "free_energy_at_25_C_kJ_per_mol": {"ωB97M-V": 51.0, "PBE0-D3(BJ)": 51.9, "r²SCAN-D4": 43.7, "LC-ωPBE-D3(BJ)": 56.5, "ωB97M-V in C-PCM": 57.8}, "energy_without_thermal_terms_by_ωB97M-V_kJ_per_mol": -31.1, "centre": "Si6", "centre's_charge": 1.91, "centre's_neighbours": [{"atoms": "Si6–O5", "group": "O(Ge), which leaves", "length_ang": 1.637, "bond_order": 0.71, "charge": -0.97, "hydrogen_bonds_accepted": 0}, {"atoms": "Si6–O7", "group": "OH", "length_ang": 1.643, "bond_order": 0.76, "charge": -0.91, "hydrogen_bonds_accepted": 0, "angle_from_the_leaving_atom": 119}, {"atoms": "Si6–O8", "group": "OH", "length_ang": 1.663, "bond_order": 0.7, "charge": -0.89, "hydrogen_bonds_accepted": 1, "angle_from_the_leaving_atom": 117}, {"atoms": "Si6–O9", "group": "OH", "length_ang": 1.704, "bond_order": 0.61, "charge": -0.87, "hydrogen_bonds_accepted": 1, "angle_from_the_leaving_atom": 96}, {"atoms": "Si6–F10", "group": "F", "length_ang": 2.147, "bond_order": 0.23, "charge": -0.61, "hydrogen_bonds_accepted": 1, "angle_from_the_leaving_atom": 86}]}, {"point": "intermediate 1", "what": "an adduct", "molecules": "GeSiH₆O₇F⁻ + HF + H₃O⁺ + 2 H₂O", "free_energy_at_25_C_kJ_per_mol": {"ωB97M-V": 30.7, "PBE0-D3(BJ)": 32.2, "r²SCAN-D4": 20.9, "LC-ωPBE-D3(BJ)": 34.6, "ωB97M-V in C-PCM": 35.5}, "energy_without_thermal_terms_by_ωB97M-V_kJ_per_mol": -51.7, "centre": "Si6", "centre's_charge": 1.92, "centre's_neighbours": [{"atoms": "Si6–O5", "group": "O(Ge), which leaves", "length_ang": 1.809, "bond_order": 0.46, "charge": -0.9, "hydrogen_bonds_accepted": 1}, {"atoms": "Si6–O7", "group": "OH", "length_ang": 1.68, "bond_order": 0.67, "charge": -0.89, "hydrogen_bonds_accepted": 0, "angle_from_the_leaving_atom": 87}, {"atoms": "Si6–O8", "group": "OH", "length_ang": 1.684, "bond_order": 0.67, "charge": -0.88, "hydrogen_bonds_accepted": 1, "angle_from_the_leaving_atom": 89}, {"atoms": "Si6–O9", "group": "OH", "length_ang": 1.668, "bond_order": 0.71, "charge": -0.92, "hydrogen_bonds_accepted": 0, "angle_from_the_leaving_atom": 89}, {"atoms": "Si6–F11", "group": "F", "length_ang": 1.721, "bond_order": 0.5, "charge": -0.65, "hydrogen_bonds_accepted": 0, "angle_from_the_leaving_atom": 178}]}, {"point": "saddle 2", "what": "Between the two ends of its descents, Si6–O5 breaks and H22 moves from F10 to O5.", "unstable_mode_per_cm": "124i", "that_mode_mostly_changes": ["O5–Si6"], "free_energy_at_25_C_kJ_per_mol": {"ωB97M-V": 37.5, "PBE0-D3(BJ)": 41.4, "r²SCAN-D4": 31.4, "LC-ωPBE-D3(BJ)": 44.4, "ωB97M-V in C-PCM": 39.4}, "energy_without_thermal_terms_by_ωB97M-V_kJ_per_mol": -38.2, "centre": "Si6", "centre's_charge": 1.97, "centre's_neighbours": [{"atoms": "Si6–O5", "group": "OH(Ge), which leaves", "length_ang": 2.308, "bond_order": 0.19, "charge": -0.84, "hydrogen_bonds_accepted": 0}, {"atoms": "Si6–O7", "group": "OH", "length_ang": 1.644, "bond_order": 0.72, "charge": -0.89, "hydrogen_bonds_accepted": 0, "angle_from_the_leaving_atom": 78}, {"atoms": "Si6–O8", "group": "OH", "length_ang": 1.649, "bond_order": 0.71, "charge": -0.88, "hydrogen_bonds_accepted": 1, "angle_from_the_leaving_atom": 81}, {"atoms": "Si6–O9", "group": "OH", "length_ang": 1.635, "bond_order": 0.76, "charge": -0.91, "hydrogen_bonds_accepted": 0, "angle_from_the_leaving_atom": 82}, {"atoms": "Si6–F11", "group": "F", "length_ang": 1.639, "bond_order": 0.58, "charge": -0.61, "hydrogen_bonds_accepted": 0, "angle_from_the_leaving_atom": 178}], "other_changing_bonds": [{"atoms": "O5–H22", "length_ang": 1.022, "bond_order": 0.66}, {"atoms": "F10–H22", "length_ang": 1.479, "bond_order": 0.17}]}, {"point": "the products' complex", "molecules": "GeH₄O₄ + SiH₃O₃F + HF + 3 H₂O", "free_energy_at_25_C_kJ_per_mol": {"ωB97M-V": -1.6, "PBE0-D3(BJ)": -6.6, "r²SCAN-D4": -10.2, "LC-ωPBE-D3(BJ)": 3.4, "ωB97M-V in C-PCM": 3.8}, "energy_without_thermal_terms_by_ωB97M-V_kJ_per_mol": -73.4, "centre": "Si6", "centre's_charge": 2.0, "centre's_neighbours": [{"atoms": "Si6–O5", "group": "OH(Ge), which leaves", "length_ang": 3.723, "bond_order": 0, "charge": -0.84, "hydrogen_bonds_accepted": 1}, {"atoms": "Si6–O7", "group": "OH", "length_ang": 1.618, "bond_order": 0.79, "charge": -0.94, "hydrogen_bonds_accepted": 0}, {"atoms": "Si6–O8", "group": "OH", "length_ang": 1.615, "bond_order": 0.79, "charge": -0.94, "hydrogen_bonds_accepted": 0}, {"atoms": "Si6–O9", "group": "OH", "length_ang": 1.634, "bond_order": 0.74, "charge": -0.91, "hydrogen_bonds_accepted": 1}, {"atoms": "Si6–F10", "group": "F", "length_ang": 1.612, "bond_order": 0.61, "charge": -0.59, "hydrogen_bonds_accepted": 0}]}], "barrier": {"at_25_C_kJ_per_mol": {"ωB97M-V": 51.0, "PBE0-D3(BJ)": 51.9, "r²SCAN-D4": 43.7, "LC-ωPBE-D3(BJ)": 56.5, "ωB97M-V in C-PCM": 57.8}, "range_over_the_methods_kJ_per_mol": 14.1, "that_range_as_percent_of_ωB97M-V's_barrier": 28, "by_ωB97M-V_it_runs": "from the separate reactants to saddle 1", "its_parts_by_ωB97M-V_kJ_per_mol": {"energy_in_a_vacuum": -27.7, "the_continuum": -3.4, "zero_point_energy": 17.7, "thermal_enthalpy": -6.0, "minus_T_times_entropy": 70.4}, "the_same_rise_by_the_structures'_B3LYP-D4_kJ_per_mol": 44.0}, "rates": [{"celsius": 25, "barrier_by_ωB97M-V_kJ_per_mol": 51.0, "log10_of_the_rate_per_second_with_1_mol_per_L_of_etchant_with_its_parts_together": {"ωB97M-V": 3.9, "PBE0-D3(BJ)": 3.7, "r²SCAN-D4": 5.1, "LC-ωPBE-D3(BJ)": 2.9, "ωB97M-V in C-PCM": 2.7}}, {"celsius": 80, "barrier_by_ωB97M-V_kJ_per_mol": 64.0, "log10_of_the_rate_per_second_with_1_mol_per_L_of_etchant_with_its_parts_together": {"ωB97M-V": 3.4, "PBE0-D3(BJ)": 3.3, "r²SCAN-D4": 4.5, "LC-ωPBE-D3(BJ)": 2.6, "ωB97M-V in C-PCM": 2.4}}], "net_reaction": {"about": "That bond's reaction with the neutral reagent, between separate molecules in the continuum with no explicit water, each at 1 mol/L but for water, which is pure. Against eight measured equilibria, ωB97M-V's net reactions are 28 kJ/mol (109%) too favourable for the four in which HF replaces a borate's OH, and 6 (47%) off on average for the rest. Against the NBS tables (Wagman et al., J. Phys. Chem. Ref. Data 11, Suppl. 2, 1982), ωB97M-V in SMD hydrates a lone HF 14 kJ/mol (43%) too weakly, and a water 4 kJ/mol (16%) too strongly, which by itself makes the side with HF too high.", "smiles": "F + O[Si](O)(O)[O][Ge]([OH])([OH])[OH] >> O[Si](O)(O)F + [OH][Ge]([OH])([OH])[OH]", "free_energy_at_25_C_kJ_per_mol": {"ωB97M-V": -38.8, "PBE0-D3(BJ)": -37.1, "r²SCAN-D4": -41.7, "LC-ωPBE-D3(BJ)": -36.3, "CCSD(T)": -39.4, "ωB97M-V in C-PCM": -31.8}, "energy_without_thermal_terms_by_ωB97M-V_kJ_per_mol": -24.8}, "other_saddles_or_held_points": {"about": "These are the structures' own B3LYP-D4 energies, with no thermal terms, above the reactants' complex. None is on the paths above.", "list": [{"between": ["the products' complex", "an adduct"], "is_a_saddle": true, "energy_kJ_per_mol": 35.6, "changing_bonds_ang": ["O–Si 2.15", "F–H 1.22", "O–H 1.14"]}, {"between": ["intermediate 1", "an adduct"], "is_a_saddle": true, "energy_kJ_per_mol": 43.4, "changing_bonds_ang": ["O–H 1.24", "O–H 1.18"]}, {"between": ["an adduct", "an adduct"], "is_a_saddle": true, "energy_kJ_per_mol": 43.5, "changing_bonds_ang": ["O–H 1.18", "O–H 1.38", "F–H 1.03", "O–H 1.58", "O–H 1.24"]}, {"between": ["the reactants' complex", "an adduct"], "is_a_saddle": true, "energy_kJ_per_mol": 63.4, "changing_bonds_ang": ["Si–F 2.27", "O–H 1.51", "O–H 1.03"]}]}, "starts_in_the_search": 9954, "series": ["Si(OH)₃ bound to a glass's dopant through O, in which what changes is the group that leaves", "Si(OH)₃–OGe(OH)₃ with each etchant"], "structures_ang": {"the separate cluster": ["O -1.145 -2.128 1.413", "Si -1.057 -1.070 0.176", "O -1.790 -1.889 -1.027", "O -1.764 0.378 0.505", "O 0.479 -0.674 -0.190", "Ge 1.446 0.813 -0.302", "O 2.186 0.956 -1.899", "O 0.400 2.188 0.100", "O 2.875 0.705 0.730", "H -0.761 -1.883 2.269", "H -1.854 -1.479 -1.903", "H -2.700 0.430 0.749", "H 1.532 1.091 -2.604", "H -0.502 1.864 0.307", "H 2.654 0.698 1.676"], "the reactants' complex": ["O 0.669 -1.665 -0.604", "Ge 0.165 -1.582 1.104", "O 1.227 -2.480 2.185", "O -1.474 -2.250 1.081", "O 0.139 0.107 1.629", "Si 0.028 1.612 0.998", "O 1.107 1.761 -0.230", "O 0.303 2.731 2.157", "O -1.478 1.938 0.481", "F 3.574 -1.080 1.593", "F 2.827 -0.185 -0.428", "O -2.832 -0.294 -0.414", "O -1.039 -0.608 -2.265", "O 0.030 1.641 -2.738", "H 1.534 -1.183 -0.710", "H 2.134 -2.099 2.143", "H -1.828 -2.440 1.967", "H 1.830 1.077 -0.304", "H 1.213 2.881 2.455", "H -2.031 1.190 0.152", "H 3.279 -0.662 0.692", "H -0.648 0.328 -2.501", "H -2.594 -1.041 0.181", "H 0.441 1.821 -1.856", "H -0.345 -1.063 -1.679", "H -1.830 -0.463 -1.645", "H -0.612 2.355 -2.880", "H -3.788 -0.346 -0.566"], "saddle 1": ["O 0.778 -0.656 2.100", "Ge 0.379 -1.650 0.694", "O -1.251 -2.368 0.813", "O 1.518 -2.994 0.602", "O 0.285 -0.723 -0.795", "Si 0.819 0.669 -1.470", "O 1.434 0.624 -2.993", "O 1.265 1.883 -0.424", "O -0.720 1.280 -1.869", "F 2.796 -0.001 -0.968", "F 3.714 -2.130 -0.778", "O -3.424 -0.791 0.391", "O -0.427 1.828 1.749", "O -2.393 1.496 0.065", "H 0.305 0.211 2.096", "H -1.352 -2.957 1.579", "H 2.356 -2.754 0.146", "H 2.364 0.354 -3.039", "H 2.170 1.782 -0.089", "H -0.736 2.063 -2.440", "H 3.318 -1.184 -0.883", "H -1.782 1.415 -0.758", "H -4.000 -0.832 1.171", "H -1.756 1.665 0.833", "H 0.238 2.060 1.056", "H -0.401 2.538 2.410", "H -2.836 0.567 0.219", "H -2.665 -1.399 0.584"], "intermediate 1": ["O 3.078 0.882 0.613", "Ge 1.338 0.897 0.281", "O 0.897 1.454 -1.353", "O 0.649 2.208 1.270", "O 0.512 -0.616 0.704", "Si 0.896 -2.200 -0.079", "O 2.177 -1.410 -0.826", "O -0.620 -2.173 -0.813", "O 1.041 -2.877 1.439", "F -1.496 -0.476 1.960", "F 1.294 -3.684 -0.856", "O -1.804 3.251 0.688", "O -1.566 0.154 -1.813", "O -2.803 0.949 0.212", "H 3.455 0.067 0.237", "H 1.494 1.103 -2.034", "H 0.727 2.051 2.225", "H 2.699 -1.933 -1.451", "H -0.801 -2.950 -1.362", "H 1.227 -3.827 1.421", "H -1.750 3.815 -0.100", "H -0.583 -0.541 1.417", "H -2.462 1.908 0.382", "H -0.876 2.967 0.878", "H -0.751 0.704 -1.803", "H -1.246 -0.736 -1.507", "H -2.408 0.392 0.942", "H -2.318 0.620 -0.673"], "saddle 2": ["O 3.055 0.754 0.581", "Ge 1.306 0.889 0.341", "O 0.834 1.282 -1.330", "O 0.752 2.286 1.298", "O 0.503 -0.612 0.823", "Si 1.009 -2.585 -0.262", "O 2.079 -1.530 -0.930", "O -0.558 -2.427 -0.751", "O 1.285 -3.090 1.268", "F -1.764 -0.417 1.861", "F 1.415 -3.974 -1.031", "O -1.761 3.232 0.665", "O -1.521 -0.066 -1.895", "O -2.791 0.886 0.153", "H 3.365 -0.078 0.181", "H 0.931 2.227 -1.537", "H 0.970 2.228 2.243", "H 2.658 -1.864 -1.632", "H -0.923 -3.190 -1.226", "H 1.172 -2.416 1.955", "H -1.675 3.819 -0.103", "H -0.420 -0.520 1.251", "H -2.440 1.825 0.295", "H -0.838 2.977 0.903", "H -0.705 0.481 -1.847", "H -1.228 -0.935 -1.540", "H -2.360 0.285 0.960", "H -2.346 0.535 -0.697"], "the products' complex": ["O 2.513 0.864 -0.014", "Ge 1.287 1.895 -0.756", "O 0.780 1.371 -2.386", "O 1.939 3.533 -0.914", "O -0.267 1.835 0.100", "Si -1.951 -0.975 -1.670", "O -2.298 0.386 -0.866", "O -2.412 -2.329 -0.920", "O -0.370 -1.060 -2.073", "F -2.815 -0.957 -3.030", "F -2.111 -2.395 1.683", "O -0.087 1.142 2.709", "O 1.461 -1.660 -0.091", "O 0.029 -1.534 2.171", "H 2.220 -0.084 -0.009", "H 1.471 1.475 -3.062", "H 2.448 3.809 -0.133", "H -1.554 0.941 -0.505", "H -2.314 -2.388 0.065", "H 0.075 -0.213 -2.337", "H -0.019 -0.569 2.392", "H 0.837 -1.588 -0.851", "H 0.696 1.481 3.175", "H -0.845 1.420 3.249", "H 2.007 -2.444 -0.258", "H -0.176 1.630 1.068", "H 0.582 -1.604 1.344", "H -1.126 -1.983 1.917"]}, "run_times": ["search by a learned potential (OrbMol-v2) plus a model of solvation (28 atoms): 693 s on 32 vCPUs (AMD EPYC).", "convergence of saddles, with the descents to their ends, by B3LYP-D4 in C-PCM water, in PySCF, 6 runs (28 atoms): 463 to 4,979 s each on 16 vCPUs (AMD EPYC, Intel Xeon).", "relaxation of the lowest candidates by B3LYP-D4 in C-PCM water, in PySCF, 3 runs (28 atoms): 524 to 674 s each on 16 vCPUs (AMD EPYC).", "vibrations by B3LYP-D4 in C-PCM water, in PySCF, 5 runs (28 atoms): 721 to 1,145 s each on 32 vCPUs (AMD EPYC, Intel Xeon).", "def2-TZVPD single points in PySCF, in four functionals in SMD water, and in ωB97M-V also in C-PCM and a vacuum, 10 runs (28 atoms): 739 to 1,209 s each on 8 vCPUs (AMD EPYC, Intel Xeon).", "search by a learned potential (OrbMol-v2) plus a model of solvation, 2 runs (13 to 15 atoms): 124 to 159 s each on 16 vCPUs (AMD EPYC).", "relaxation of the lowest candidates by B3LYP-D4 in C-PCM water, in PySCF (15 atoms): 271 s on 8 vCPUs (AMD EPYC).", "vibrations by B3LYP-D4 in C-PCM water, in PySCF (15 atoms): 193 s on 16 vCPUs (AMD EPYC).", "relaxation of the lowest candidates by B3LYP-D4 in C-PCM water, in PySCF, 4 runs (2 to 13 atoms): 12 to 132 s each on 4 vCPUs (AMD EPYC, Intel Xeon).", "vibrations by B3LYP-D4 in C-PCM water, in PySCF, 4 runs (2 to 13 atoms): 7 to 175 s each on 4 vCPUs (AMD EPYC).", "search by a learned potential (OrbMol-v2) plus a model of solvation, 3 runs (2 to 9 atoms): 11 to 198 s each on 4 vCPUs (AMD EPYC, Intel Xeon).", "def2-TZVPD single points in PySCF, in four functionals in SMD water, and in ωB97M-V also in C-PCM and a vacuum, 5 runs (2 to 15 atoms): 11 to 352 s each on 4 vCPUs (AMD EPYC, Intel Xeon)."]}